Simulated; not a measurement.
{"formula": "BaPd5Ga3", "space_group": "Cmcm", "property": "electric field gradients and quadrupole couplings", "method": {"name": "r²SCAN", "program": "our DFT code", "known_error": "In our tests on 74 crystals, 83 quadrupole couplings of various elements lay typically 10% from the measured ones, and within 25% four times in five, though small ones can be far off."}, "notes": ["The gradients are for atoms at rest. Vzz is the tensor's principal value of largest size. A coupling is the size of eQVzz/h, for the isotope's tabulated quadrupole moment Q (Stone, IAEA, INDC(NDS)-0833, 2021). A site's number counts its element's sites in the structure's order."], "caution": "Some of these results are doubtful; see the notes after them.", "values": {"sites": {"Ba": {"Vzz_1e21_V_per_m2": 4.64, "asymmetry": 0.13, "isotope": "137Ba", "quadrupole_coupling_size_MHz": 26.5, "highest_NQR_line_MHz": 13.3}, "Pd1": {"Vzz_1e21_V_per_m2": -5.47, "asymmetry": 0.82, "isotope": "105Pd", "quadrupole_coupling_size_MHz": 87.4, "highest_NQR_line_MHz": 23.8}, "Pd2": {"Vzz_1e21_V_per_m2": -5.09, "asymmetry": 0.2, "isotope": "105Pd", "quadrupole_coupling_size_MHz": 81.2, "highest_NQR_line_MHz": 24.2}, "Pd3": {"Vzz_1e21_V_per_m2": 5.43, "asymmetry": 0.56, "isotope": "105Pd", "quadrupole_coupling_size_MHz": 86.7, "highest_NQR_line_MHz": 24.7}, "Ga1": {"Vzz_1e21_V_per_m2": 8.7, "asymmetry": 0.31, "Vzz_axis": "along b", "isotope": "69Ga", "quadrupole_coupling_size_MHz": 36.0, "highest_NQR_line_MHz": 18.3}, "Ga2": {"Vzz_1e21_V_per_m2": -4.94, "asymmetry": 0.27, "Vzz_axis": "towards a neighbouring Pd", "isotope": "69Ga", "quadrupole_coupling_size_MHz": 20.4, "highest_NQR_line_MHz": 10.3}}}, "structure": {"cell": {"a": 4.077, "b": 13.07, "c": 12.778}, "sites": [["Ba", "4c", 0, 0.1725, 0.25], ["Pd", "4a", 0, 0, 0], ["Pd", "8f", 0, 0.1962, 0.5677], ["Pd", "8f", 0, 0.4521, 0.1431], ["Ga", "4c", 0, 0.9026, 0.25], ["Ga", "8f", 0, 0.3805, 0.5365]], "relaxed_in": "r²SCAN", "starting_structure": "a calculated one from the Alexandria database"}, "ground_state": {"method": "r²SCAN", "program": "our DFT code", "energy_above_hull_meV_per_atom": 50, "magnetic_order": "none"}, "notes_on_the_results": {"notes": ["By Löwdin's projections, Ga1's p orbital along the axis of Vzz holds 0.63 electrons, and the two across it 0.79 each on average; Ga2's p orbital along the axis of Vzz holds 0.74 electrons, and the two across it 0.67 each on average. These counts move charge from anions to cations, so they compare only between sites with like neighbours, and to about 0.03 electron. In our tests an imbalance of under 0.2 electron followed the gradient poorly.", "The gradient at Pd1, Pd2 and Pd3 is what is left of large parts that cancel. In our repeats of gradients over 0.3 × 10²¹ V/m² that passed our other checks, our DFT code's and VASP's sizes differed by over a quarter at 3 of 36 sites of Pd and 12 of 55 of Pt.", "At Ba, Pd1, Pd2 and Pd3, a coarser mesh of k-points may change the gradient by up to a quarter, or by 0.04 × 10²¹ V/m² where it is small.", "Where the asymmetry is near 1, Vzz's sign and axis say little."]}, "run_times": {"this_property": ["Our DFT code, r²SCAN single point with electric field gradients, 2 runs (18 atoms): 12 s (288 k-points) and 35 s (576 k-points) on 16 vCPUs.", "Our DFT code, r²SCAN single point (18 atoms, 288 k-points): 42 s on 16 vCPUs (Intel Xeon).", "Together these used 24 vCPU-minutes."]}}